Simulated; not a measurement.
{"formula": "Cs2KIrI6", "space_group": "Fm-3m", "property": "orbital make-up of the electronic states", "method": {"name": "r²SCAN+rVV10, with Löwdin's projections of the states", "program": "our DFT code", "known_error": "In our tests on 61 crystals, our DFT code and VASP agreed within 0.05 eV on a centre and 1 point on a share nine times in ten, but another choice of orbitals often changes a share by 10 to 60% of itself, and typically moves a centre by 0.1 eV, or by 0.3 for an early metal's d and 0.7 for a metal's p."}, "notes": ["Our DFT code projects the states on free atoms' orbitals, made orthogonal by Löwdin's method, and our own script averages over energy, so counts and shares are approximate.", "A shell's centre is the mean energy of the middle 80% of its filled states, over all its element's atoms, and its marks are the means around their 10% and 90% points. Its count includes its share of the bonds, so a formally empty shell has one too.", "Energies are from the valence-band top, and states are counted down to −12 eV, or −17 for Cs 5p, K 3p and I 5p. A shell may have gaps between its marks, so its centre is a mean and needn't be a level. Weight in a distant band can pull a mark far out, and the centre too.", "The shares of the highest filled and the lowest empty state are means over any states that are degenerate with them. Those within 0.3 eV can differ, since a flatter band nearby can outweigh that state.", "The rest of the states lies in shells that aren't named, such as most elements' outer s, or in no orbital, as between the atoms. Most metals' empty p shells aren't projected on, so their neighbours' counts and shares take in part of that weight.", "The empty d shell of Cs isn't projected on, so the other atoms' shares take in part of that weight.", "These states are calculated without spin–orbit coupling, which would split Cs 5p, I 5p and Ir 5d.", "The remaining notes are on the crystal's structure and ground state.", "In our tests on compounds of Rh, Ir, Pd, Pt or Au with oxygen or a halogen, the gap in r²SCAN+rVV10 was typically 30 to 50% narrower than HSE06's, which may itself be too wide.", "With spin–orbit coupling a gap in r²SCAN+rVV10 is usually too narrow, so it needn't be nearer the real one than the gap without."], "structure": {"cell": {"a": 11.883}, "sites": [["Cs", "8c", 0.25, 0.25, 0.25], ["K", "4a", 0, 0, 0], ["Ir", "4b", 0.5, 0.5, 0.5], ["I", "24e", 0.2746, 0, 0]], "relaxed_in": "r²SCAN+rVV10", "starting_structure": "a calculated one from the Alexandria database"}, "values": {"filled_shells": {"Cs 5p": {"electrons_per_atom": 6.0, "centre_eV": -7.67, "lower_mark_eV": -7.7, "upper_mark_eV": -7.6}, "K 3p": {"electrons_per_atom": 6.0, "centre_eV": -13.65, "lower_mark_eV": -13.7, "upper_mark_eV": -13.3}, "Ir 5d": {"electrons_per_atom": 8.0, "centre_eV": -1.99, "lower_mark_eV": -3.6, "upper_mark_eV": -0.1}, "I 5p": {"electrons_per_atom": 5.4, "centre_eV": -1.66, "lower_mark_eV": -3.6, "upper_mark_eV": -0.3}}, "shares_within_0.3_eV_of_the_valence_band_top_percent": {"I 5p": 54, "Ir 5d": 44, "the rest": 2}, "shares_within_0.3_eV_of_the_conduction_band_bottom_percent": {"Ir 5d": 45, "I 5p": 36, "the rest": 19}, "shares_of_the_highest_filled_state_percent": {"Ir 5d": 55, "I 5p": 44, "the rest": 1}, "shares_of_the_lowest_empty_state_percent": {"Ir 5d": 46, "I 5p": 31, "the rest": 23}}, "ground_state": {"method": "r²SCAN+rVV10", "program": "our DFT code", "energy_above_hull_meV_per_atom": 62, "magnetic_order": "none"}, "notes_on_the_results": {"notes": ["The highest energy at which Cs 5p holds most of the states is −7.63 eV, and the next band begins 2.75 eV above that. The highest energy at which K 3p holds most of the states is −13.63 eV, and the next band begins 0.90 eV above that."]}, "run_times": {"this_property": ["Our DFT code, r²SCAN+rVV10 single point with density of states (10 atoms, 4×4×4 k-mesh, 8×8×8 k-mesh for the density of states): 13 s on 16 vCPUs (Intel Xeon)."]}}